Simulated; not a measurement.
{"formula": "Rb2Zn(H2P2O7)2·2H2O", "space_group": "P-1", "property": "elastic stiffness", "method": {"name": "r²SCAN, from the stresses under strains of about 1% with the atoms relaxed, at 0 K", "program": "dft", "known_error": "In our tests of r²SCAN on semiconductors and insulators without moments, the bulk modulus was typically 6% from the measured one (167 crystals), and the shear modulus 4%, mostly too high (57)."}, "notes": ["The constants are the independent ones, in Voigt's notation, with x along a and y in the plane of a and b.", "The first three moduli are a polycrystal's, as Hill's means of Reuss's and Voigt's bounds, and they give the sound speeds and the Debye temperature. The hydrostatic bulk modulus is a single crystal's, in the limit of zero pressure. The minimum conductivity is Cahill's estimate of what vibrations alone would carry in the same solid fully disordered, at high temperature, and isn't the crystal's.", "An elastically stable crystal can still have unstable vibrations.", "The remaining notes are on the crystal's structure and ground state.", "The gap in r²SCAN is typically 20 to 30% too narrow, by our tests."], "caution": "Some of these results are doubtful; see the notes after them.", "values": {"bulk_modulus_GPa": 23.8, "shear_modulus_GPa": 12.5, "young_modulus_GPa": 31.9, "poisson_ratio": 0.28, "elastically_stable": true, "elastic_constants_GPa": {"C11": 69.6, "C12": 7.8, "C13": 7.4, "C22": 49.2, "C23": 12.5, "C33": 52.1, "C44": 11.1, "C55": 7.2, "C66": 8.4, "C14": -0.2, "C15": 2.0, "C16": 6.4, "C24": 3.3, "C25": 3.4, "C26": -3.8, "C34": 5.4, "C35": 5.1, "C36": 1.7, "C45": 0.8, "C46": 1.1, "C56": 1.3}, "density_g_per_cm3": 2.81, "hydrostatic_bulk_modulus_GPa": 22.4, "bulk_modulus_bounds_GPa": [22.4, 25.1], "shear_modulus_bounds_GPa": [10.1, 14.9], "universal_anisotropy_index": 2.5, "bulk_over_shear_modulus": 1.9, "young_moduli_along_x_y_z_GPa": [61.7, 41.0, 44.3], "linear_compressibilities_along_x_y_z_per_TPa": [11.3, 16.5, 16.9], "longitudinal_sound_speed_km_per_s": 3.8, "transverse_sound_speed_km_per_s": 2.11, "mean_sound_speed_km_per_s": 2.35, "debye_temperature_K": 306, "minimum_lattice_thermal_conductivity_W_per_m_K": 0.85}, "structure": {"cell": {"a": 6.93, "b": 7.382, "c": 7.735, "alpha": 81.46, "beta": 70.85, "gamma": 85.33}, "sites": [["Rb", "2i", 0.4023, 0.7777, 0.2084], ["Zn", "1a", 0, 0, 0], ["H", "2i", 0.1163, 0.3208, 0.7902], ["H", "2i", 0.1208, 0.1861, 0.6478], ["H", "2i", 0.2369, 0.4639, 0.0424], ["H", "2i", 0.4239, 0.2338, 0.4176], ["P", "2i", 0.1551, 0.2324, 0.2576], ["P", "2i", 0.2616, 0.6951, 0.7457], ["O", "2i", 0.0537, 0.2125, 0.7747], ["O", "2i", 0.0864, 0.7339, 0.6475], ["O", "2i", 0.1908, 0.1147, 0.1064], ["O", "2i", 0.2345, 0.1562, 0.4134], ["O", "2i", 0.2462, 0.4255, 0.1724], ["O", "2i", 0.2373, 0.5015, 0.8444], ["O", "2i", 0.2537, 0.8418, 0.8633], ["O", "2i", 0.4533, 0.7084, 0.5691]], "relaxed_in": "r²SCAN", "starting_structure": "a calculated one from the Materials Project"}, "ground_state": {"method": "r²SCAN", "program": "dft", "energy_above_hull_meV_per_atom": 0, "magnetic_order": "none"}, "notes_on_the_results": {"notes": ["The crystal is so anisotropic that its polycrystal's shear modulus, and what follows from that, is only a rough guide."]}, "run_times": {"this_property": ["r²SCAN relaxation in a fixed cell for the elastic constants, 13 runs (31 atoms, 60 k-points): from 25 s (6 steps) to 57 s (8 steps) on 16 vCPUs (AMD EPYC), summing to 9.3 min."]}}